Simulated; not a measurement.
{"formula": "Cs2FeCrS4", "space_group": "Fddd", "property": "magnetic ground state among collinear orders", "method": {"name": "r²SCAN+rVV10", "program": "dft", "known_error": "On insulators without a U in our tests, it told rightly whether a magnet has a net moment or is an antiferromagnet in 124 of 135, missed measured ordered moments by 0.4 μB on average, and gave an order to 9 of 22 that really have none. Its competing phases and elements may have used any of our builds. Put on one zero, their energies agreed within 0.13 meV per atom in nine of ten, but about one magnetic run in fifty ended in another state."}, "notes": ["The moments are spins alone, and a site's is that within a sphere whose radius is about 0.4 of its atom's shortest bond.", "r²SCAN's large moments can open a gap in a chalcogenide or pnictide of Fe, Co or Ni that is really a metal, as FeSe is, though a real gap may also be over twice as wide."], "caution": "Some of these results are doubtful; see the notes after them.", "values": {"magnetic_order": "antiferromagnetic", "kind_of_order_is_decided_in_this_method": false, "net_moment_μB_per_formula_unit": 0.0, "site_moments_μB": {"Fe": [3.21, -3.21], "Cr": [1.87, -1.87], "S": [0.11, -0.11]}, "list_of_orders": [{"order": "the ground state's order (spins opposed in all of the Cr–Fe pairs at 2.78 Å, all at 6.85 Å and all of the Fe–Fe pairs at 7.12 Å)", "energy_meV_per_magnetic_atom": -0.5}, {"order": "spins opposed in all of the Cr–Fe pairs at 2.78 Å, none at 6.85 Å and half of the Fe–Fe pairs at 7.12 Å", "energy_meV_per_magnetic_atom": -0.3}, {"order": "spins opposed in all of the Cr–Fe pairs at 2.78 Å, all at 6.85 Å and half of the Fe–Fe pairs at 7.12 Å", "energy_meV_per_magnetic_atom": -0.2}, {"order": "Cr opposed to Fe (spins opposed in all of the Cr–Fe pairs at 2.78 Å, all at 6.85 Å and none of the Fe–Fe pairs at 7.12 Å)", "energy_meV_per_magnetic_atom": 0}]}, "structure": {"origin_choice": 2, "cell": {"a": 5.557, "b": 13.699, "c": 24.361}, "sites": [["Cs", "16g", 0.125, 0.125, 0.4483], ["Fe", "8a", 0.125, 0.125, 0.125], ["Cr", "8b", 0.125, 0.125, 0.625], ["S", "32h", 0.1177, 0.285, 0.9251]], "relaxed_in": "r²SCAN+rVV10", "starting_structure": "a calculated one from the Alexandria database"}, "ground_state": {"method": "r²SCAN+rVV10", "program": "dft", "energy_above_hull_meV_per_atom": 12}, "notes_on_the_results": {"notes": ["By their coarse meshes of k-points, the list's energies can be several meV off.", "The magnetic order is undecided, since the lowest states are too close to rank with confidence. One of them has a net moment of 2.0 μB per formula unit, and the values are for another. Spins are opposed in all of the Cr–Fe pairs at 2.78 Å. The spins form (111) layers 1.3 Å apart, two up and two down.", "This is the lowest state found from 15 collinear starts. The list's distances and energies, per Fe or Cr atom, are from rougher runs with fewer k-points, on the structure relaxed from parallel spins. With the full k-points, and relaxed only where that promised a gain, this state lies 0.5 meV per Fe or Cr atom below the state that parallel spins led to. Relaxing this order promised next to no gain, so its structure is the one to which the parallel start relaxed. Some spins of a parallel start turned over by themselves, so there is no relaxed parallel state to compare with. The gap depends on the order: in r²SCAN+rVV10 and on the same k-points, another state, with a net moment of 2.0 μB per formula unit, has a gap that is 0.08 eV narrower. The list leaves out further states, from +135 up."]}}